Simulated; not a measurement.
{"material": "amorphous SiO₂/largely crystalline HfO₂ with an oxide layer of 50% Dy and 50% P", "family": "dipole layers between amorphous silica and largely crystalline hafnia", "design": {"dopant": "Dy", "codopant": "P", "share": 50}, "added_cations_1e14_per_cm2": {"Dy": 3.63, "P": 3.63}, "method": "Learned potentials made this structure. NEP89 quenched the two films, and PET-MAD relaxed them, and then, with every mass set to 25 u, melted the middle of the stack at 5000 K, held it at 3200 K for 4.5 ps, cooled it to 1400 K in 9 ps and then to 100 K, and relaxed it. r²SCAN in our DFT code at 500 eV (PAW, Γ point, dipole correction) then relaxed it for up to 12 steps, towards 0.12 eV/Å. Atoms tagged 0 stayed where the potentials put them, and those tagged 2 moved as one body. The undoped stacks' and crystalline oxides' values were calculated beforehand in our DFT code, with the same PAW files. A threshold shift is the vacuum step of a blank, which is the same stack with a layer of HfO₂, less this stack's. The learned potential is poor for open 4f shells, so it melted Y in place of Dy, and only the DFT relaxation tells the two apart. There Dy is trivalent, with its 4f electrons held in the core, so their levels are left out of the gap. In trials with P alone, no chain of bonds joined the silica to the hafnia in 3 of 16 cells. The shift of such a cell is that of two separate faces with the oxide between them, and not of a bonded gate stack.", "check_against_measurements": "This method missed its check: for six elements, differences between mean shifts were 0.32 V off, where 0.25 was allowed and predicting no change gives 0.44. That supports a large change's direction, and not its size. The other quantities are unchecked. Measured with Dy alone, in other stacks: about −0.25 V from a 1 nm cap, of which an unknown share reached the interface (Van Elshocht et al., Journal of Vacuum Science and Technology B 27, 209, 2009). No measured shift was compared for P.", "limits": "There is no silicon channel, gate metal or fixed charge, and the layer was put at the interface by hand. The potentials have no explicit long-range electrostatics. PET-MAD's energies favour large dipoles more than r²SCAN's do, so it probably exaggerates differences between layers. The slab's free faces can set its gap. The melt's height is fixed by an assumed volume for each oxide, which the added thickness mostly repeats.", "note": "This is one small glass. Its step scatters from glass to glass by 0.6 to 1.2 V, depending on the layer, so only the mean of many is a prediction. A state's shares are as our DFT code divides it among the atoms, and another division would give other shares.", "caution": "Some of these results are doubtful; see the notes after them.", "zero_of_the_shifts": "The blank only adds HfO₂ to HfO₂, which should shift nothing, yet its vacuum step lies 0.26 ± 0.05 V from that of the stack with no layer, for an unknown cause. So the zero of these shifts is unsure by about that much, and those from the blank were mostly more negative than the measured ones. This layer's mean shift is negative from the blank and positive from the stack with no layer, so the calculation doesn't show which way it moves a threshold.", "threshold_shift_of_all_cells_V": {"mean": -0.204, "standard_error": 0.08, "cells": 128, "mean_from_the_stack_with_no_layer": 0.061}, "r2SCAN": {"vacuum_step_hafnia_less_silica_eV": -1.012, "slab_gap_eV": 4.126, "highest_filled_state_shares": {"O": 0.96, "Si": 0.0, "Hf": 0.04, "Dy": 0.0, "P": 0.0}, "lowest_empty_state_shares": {"O": 0.39, "Si": 0.0, "Hf": 0.61, "Dy": 0.0, "P": 0.0}, "threshold_shift_V": -0.915, "largest_force_left_eV_per_angstrom": 0.448, "dopants": {"Dy": {"effective_coordination_number": 5.39, "oxygen_bond_angstrom": 2.292, "share_of_its_oxygens_on_Si": 0.52, "share_of_its_oxygens_on_Hf": 0.24}, "P": {"effective_coordination_number": 3.91, "oxygen_bond_angstrom": 1.533, "share_of_its_oxygens_on_Si": 0.19, "share_of_its_oxygens_on_Hf": 0.5}}, "Si_O_Si_bridges": 41, "oxygens_on_one_Si": 14, "O_O_bonds": 0}, "structure_from_the_learned_potentials": {"cell_angstrom": [10.5, 10.5, 30.0], "elements": "O O O O Si O O Si Si Si O O Si O O O O Si Si O O O O O Si Si O Si O O O O O Si Si Si O Si Si Si Si O O O O O O Si O O O O O O O O O O Si Si Si O O Si O O Si O O O Si O O O O O Hf O O Hf O O O O Hf O O O O O O O Hf O Hf O Hf O O Hf O O Hf Hf Hf Hf O Hf Hf O O Hf O O Hf O O O O O O Hf Hf O Hf O O O O O Hf Hf Hf O O Hf O Hf O O Hf O O O O O Dy O P O O O Dy Dy O P O P Dy P O O O O O O O O", "tags": "101101000001100010010001011001010111111110001101100101011110111010010001211112222122122111112211122211121112211212122121211121121212222212211222111111111111111111111111", "positions_angstrom": [[2.148, 9.709, 10.091], [8.428, 9.501, 7.571], [1.324, 2.435, 9.716], [4.238, 5.291, 16.718], [6.46, 1.243, 6.094], [9.533, 4.622, 12.74], [7.334, 5.438, 5.811], [0.918, 10.482, 6.608], [5.293, 10.36, 8.339], [8.407, 6.592, 6.27], [3.147, 2.494, 6.177], [10.156, 5.229, 10.289], [9.197, 1.425, 10.251], [2.041, 4.934, 6.148], [6.105, 4.55, 8.061], [6.341, 0.931, 7.687], [4.948, 10.207, 9.917], [0.314, 2.493, 8.421], [7.405, 8.448, 8.266], [1.528, 2.083, 12.585], [0.814, 1.424, 7.331], [8.409, 8.034, 5.439], [5.873, 8.886, 7.878], [4.575, 5.308, 10.194], [0.693, 5.272, 7.015], [3.542, 10.231, 10.792], [2.815, 3.885, 11.356], [3.574, 0.929, 6.222], [9.287, 2.164, 8.814], [5.525, 2.855, 9.909], [3.861, 0.274, 7.698], [3.331, 1.321, 10.992], [2.281, 0.068, 5.71], [0.692, 9.412, 9.452], [4.141, 6.864, 16.357], [9.327, 4.153, 11.218], [9.629, 5.111, 15.255], [0.731, 6.395, 9.796], [2.186, 2.43, 11.122], [0.005, 5.126, 13.915], [3.978, 1.022, 15.462], [7.872, 6.982, 7.762], [10.147, 10.115, 5.66], [5.003, 0.852, 5.424], [6.112, 2.86, 12.513], [0.176, 7.929, 9.887], [0.218, 3.897, 7.68], [6.707, 2.759, 11.042], [4.068, 1.204, 17.057], [9.927, 5.966, 6.244], [1.153, 6.205, 8.243], [3.731, 6.042, 12.68], [7.592, 0.254, 5.434], [3.259, 10.15, 15.105], [3.555, 4.084, 8.188], [7.772, 3.999, 10.78], [4.951, 7.814, 17.378], [2.079, 6.309, 10.683], [1.696, 2.682, 14.076], [6.264, 4.364, 6.429], [3.333, 5.427, 11.257], [7.523, 8.582, 9.869], [3.827, 9.362, 12.097], [4.898, 4.13, 9.102], [10.045, 0.009, 10.113], [6.743, 2.852, 5.98], [3.355, 4.049, 6.562], [3.268, 2.384, 14.677], [0.94, 9.397, 7.812], [4.732, 4.597, 5.874], [8.635, 9.6, 5.961], [7.622, 1.297, 10.751], [4.461, 9.548, 22.76], [8.383, 7.619, 20.876], [1.144, 0.972, 17.488], [8.819, 0.95, 18.294], [9.614, 4.027, 19.365], [7.23, 0.802, 24.52], [1.932, 9.547, 22.554], [0.69, 2.549, 24.142], [7.23, 7.804, 24.532], [5.834, 4.673, 19.481], [7.23, 4.297, 24.526], [4.786, 4.303, 24.569], [4.336, 8.36, 19.14], [4.786, 7.797, 24.571], [4.465, 2.551, 22.755], [5.887, 7.536, 20.26], [2.73, 7.476, 15.875], [10.174, 2.181, 19.983], [0.395, 5.487, 19.44], [8.084, 8.709, 18.583], [5.935, 2.549, 24.149], [9.708, 9.548, 22.763], [4.021, 4.676, 18.722], [3.227, 4.649, 20.767], [8.541, 8.754, 16.528], [4.788, 0.801, 24.571], [7.181, 6.057, 22.571], [5.933, 9.548, 24.152], [0.623, 7.789, 20.47], [3.146, 7.979, 20.91], [9.864, 1.603, 16.508], [0.685, 6.049, 24.145], [2.771, 1.28, 18.548], [1.728, 9.543, 20.519], [5.463, 9.963, 19.539], [3.347, 7.799, 23.04], [5.929, 6.05, 24.152], [6.679, 3.963, 16.028], [3.161, 6.488, 18.859], [8.594, 7.801, 23.053], [7.321, 0.265, 13.477], [7.18, 9.55, 22.567], [8.141, 4.992, 16.531], [4.464, 6.051, 22.752], [10.042, 4.303, 24.573], [10.303, 7.929, 17.431], [1.983, 7.802, 24.518], [10.467, 10.214, 19.763], [9.71, 6.052, 22.759], [2.014, 6.187, 20.491], [7.092, 9.27, 20.324], [7.301, 6.951, 15.862], [3.35, 4.3, 23.037], [9.282, 3.498, 17.465], [2.815, 0.721, 20.569], [1.936, 2.552, 22.554], [8.452, 4.427, 20.896], [1.983, 4.296, 24.511], [7.019, 5.858, 20.45], [3.352, 0.799, 23.037], [8.598, 4.301, 23.052], [10.043, 0.8, 24.572], [9.712, 2.553, 22.759], [0.688, 9.547, 24.144], [2.602, 9.42, 18.605], [8.6, 0.8, 23.049], [1.983, 0.797, 24.508], [6.997, 9.927, 15.856], [9.658, 7.382, 19.2], [1.934, 6.056, 22.558], [10.041, 7.797, 24.576], [7.185, 2.555, 22.565], [2.772, 3.2, 18.533], [0.591, 2.081, 15.054], [7.621, 9.283, 11.837], [1.078, 8.904, 14.094], [6.518, 6.918, 14.468], [6.835, 8.014, 13.498], [5.57, 1.32, 14.941], [0.488, 6.651, 13.455], [1.47, 9.306, 16.437], [5.414, 3.773, 14.284], [8.358, 0.525, 20.718], [9.454, 0.857, 19.66], [1.406, 4.297, 14.036], [7.041, 0.638, 14.902], [3.182, 8.022, 13.593], [10.34, 8.089, 13.695], [9.843, 10.155, 16.083], [9.632, 8.607, 12.471], [8.049, 1.652, 15.448], [9.802, 2.573, 11.256], [6.653, 5.544, 13.879], [5.0, 7.14, 14.9], [8.346, 5.768, 18.636], [9.37, 7.916, 14.844]]}, "structure_after_r2SCAN": {"cell_angstrom": [10.5, 10.5, 30.0], "elements": "O O O O Si O O Si Si Si O O Si O O O O Si Si O O O O O Si Si O Si O O O O O Si Si Si O Si Si Si Si O O O O O O Si O O O O O O O O O O Si Si Si O O Si O O Si O O O Si O O O O O Hf O O Hf O O O O Hf O O O O O O O Hf O Hf O Hf O O Hf O O Hf Hf Hf Hf O Hf Hf O O Hf O O Hf O O O O O O Hf Hf O Hf O O O O O Hf Hf Hf O O Hf O Hf O O Hf O O O O O Dy O P O O O Dy Dy O P O P Dy P O O O O O O O O", "tags": "101101000001100010010001011001010111111110001101100101011110111010010001211112222122122111112211122211121112211212122121211121121212222212211222111111111111111111111111", "positions_angstrom": [[2.153, 9.681, 10.067], [8.428, 9.501, 7.571], [1.319, 2.38, 9.701], [3.692, 5.562, 16.372], [6.46, 1.243, 6.094], [9.195, 4.746, 12.603], [7.334, 5.438, 5.811], [0.918, 10.482, 6.608], [5.293, 10.36, 8.339], [8.407, 6.592, 6.27], [3.147, 2.494, 6.177], [10.191, 5.228, 10.258], [9.173, 1.43, 10.247], [2.041, 4.934, 6.148], [6.105, 4.55, 8.061], [6.341, 0.931, 7.687], [4.957, 10.215, 9.946], [0.314, 2.493, 8.421], [7.405, 8.448, 8.266], [1.399, 2.307, 12.513], [0.814, 1.424, 7.331], [8.409, 8.034, 5.439], [5.873, 8.886, 7.878], [4.616, 5.363, 10.153], [0.693, 5.272, 7.015], [3.514, 10.167, 10.813], [2.899, 3.812, 11.132], [3.574, 0.929, 6.222], [9.287, 2.164, 8.814], [5.45, 2.812, 9.863], [3.861, 0.274, 7.698], [3.261, 1.227, 11.138], [2.281, 0.068, 5.71], [0.673, 9.432, 9.445], [3.669, 7.126, 16.006], [9.227, 4.19, 11.105], [9.306, 5.468, 15.055], [0.744, 6.409, 9.798], [2.163, 2.396, 11.092], [-0.359, 5.427, 13.707], [3.574, 1.45, 15.326], [7.872, 6.982, 7.762], [10.147, 10.115, 5.66], [5.003, 0.852, 5.424], [6.048, 3.117, 12.402], [0.206, 7.94, 9.926], [0.218, 3.897, 7.68], [6.666, 2.821, 10.97], [3.704, 1.609, 16.916], [9.927, 5.966, 6.244], [1.153, 6.205, 8.243], [3.719, 5.755, 12.701], [7.592, 0.254, 5.434], [2.739, 10.659, 14.959], [3.555, 4.084, 8.188], [7.72, 4.014, 10.539], [4.406, 8.097, 17.039], [2.095, 6.332, 10.754], [1.398, 3.078, 13.932], [6.264, 4.364, 6.429], [3.356, 5.348, 11.186], [7.5, 8.582, 9.842], [3.82, 9.192, 12.043], [4.898, 4.13, 9.102], [10.082, 0.058, 10.069], [6.743, 2.852, 5.98], [3.355, 4.049, 6.562], [2.923, 2.856, 14.591], [0.94, 9.397, 7.812], [4.732, 4.597, 5.874], [8.635, 9.6, 5.961], [7.567, 1.33, 10.706], [3.823, 9.843, 22.376], [7.797, 7.914, 20.508], [0.65, 1.257, 17.169], [8.316, 1.166, 17.877], [9.013, 4.334, 19.003], [6.592, 1.097, 24.135], [1.294, 9.841, 22.169], [0.052, 2.843, 23.758], [6.592, 8.099, 24.147], [5.216, 4.988, 19.145], [6.592, 4.592, 24.141], [4.149, 4.597, 24.184], [3.771, 8.644, 18.792], [4.149, 8.091, 24.186], [3.828, 2.845, 22.37], [5.301, 7.845, 19.921], [2.291, 7.732, 15.415], [9.55, 2.483, 19.598], [-0.2, 5.779, 19.103], [7.541, 9.012, 18.241], [5.297, 2.844, 23.764], [9.071, 9.843, 22.378], [3.424, 4.946, 18.348], [2.621, 4.934, 20.392], [8.133, 9.154, 16.238], [4.15, 1.096, 24.186], [6.543, 6.352, 22.186], [5.296, 9.843, 23.767], [0.045, 8.082, 20.131], [2.561, 8.267, 20.532], [9.415, 1.948, 16.178], [0.047, 6.344, 23.76], [2.256, 1.57, 18.259], [1.145, 9.823, 20.14], [4.887, 10.257, 19.15], [2.709, 8.094, 22.655], [5.292, 6.344, 23.767], [6.136, 4.256, 15.84], [2.591, 6.767, 18.48], [7.956, 8.095, 22.669], [6.76, 0.558, 13.241], [6.542, 9.845, 22.182], [7.637, 5.302, 16.164], [3.826, 6.346, 22.367], [9.404, 4.597, 24.188], [9.836, 8.363, 17.194], [1.345, 8.097, 24.133], [9.884, 10.524, 19.47], [9.072, 6.347, 22.374], [1.433, 6.479, 20.111], [6.508, 9.576, 19.941], [6.886, 7.375, 15.714], [2.712, 4.595, 22.652], [8.746, 3.791, 17.11], [2.237, 1.004, 20.26], [1.299, 2.846, 22.169], [7.836, 4.721, 20.524], [1.346, 4.591, 24.126], [6.426, 6.159, 20.068], [2.714, 1.094, 22.652], [7.96, 4.596, 22.667], [9.405, 1.095, 24.187], [9.075, 2.847, 22.374], [0.051, 9.841, 23.759], [2.062, 9.731, 18.248], [7.962, 1.095, 22.664], [1.345, 1.092, 24.123], [6.558, 10.329, 15.647], [9.091, 7.671, 18.866], [1.296, 6.35, 22.174], [9.403, 8.092, 24.191], [6.548, 2.85, 22.18], [2.152, 3.488, 18.203], [0.194, 2.56, 14.826], [7.034, 9.559, 11.646], [0.729, 9.161, 13.665], [6.173, 7.236, 14.309], [6.482, 8.3, 13.326], [5.124, 1.694, 14.724], [0.066, 6.934, 13.09], [1.02, 9.657, 16.025], [5.036, 4.166, 13.974], [7.738, 0.849, 20.316], [8.864, 1.144, 19.284], [1.107, 4.69, 13.746], [6.573, 1.005, 14.654], [2.625, 7.791, 13.188], [9.922, 8.398, 13.393], [9.426, 10.526, 15.624], [9.106, 8.934, 12.255], [7.612, 2.032, 15.096], [9.713, 2.62, 11.238], [6.534, 5.845, 13.838], [4.614, 7.334, 14.599], [7.772, 6.052, 18.251], [9.078, 8.192, 14.634]]}, "notes_on_the_results": {"known_limit": "Where our DFT code holds a lanthanide's 4f shell in the core, it uses pslibrary's PAW files with an added f projector. That projector was set by agreement with VASP, so a repeat in VASP isn't wholly independent. "}, "run_times": ["melt and quench of 2 cells with the learned potential PET-MAD, 64 runs (168 atoms): 2,572 to 6,268 s each on 4 vCPUs (AMD EPYC, Intel Xeon).", "r²SCAN relaxation in our DFT code, 128 runs (168 atoms): 143 to 1,090 s each on 16 vCPUs (AMD EPYC, Intel Xeon).", "HSE06 single point in our DFT code, 4 runs (168 atoms): 658 to 1,428 s each on 16 vCPUs (AMD EPYC, Intel Xeon)."]}